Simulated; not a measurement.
{"formula": "CsNiScS3", "space_group": "P2_1/m", "property": "orbital make-up of the electronic states", "method": {"name": "r²SCAN+rVV10, with Löwdin's projections of the states", "program": "our DFT code", "known_error": "In our tests on 61 crystals, our DFT code and VASP agreed within 0.05 eV on a centre and 1 point on a share nine times in ten, but another choice of orbitals often changes a share by 10 to 60% of itself, and typically moves a centre by 0.1 eV, or by 0.3 for an early metal's d and 0.7 for a metal's p."}, "notes": ["Our DFT code projects the states on free atoms' orbitals, made orthogonal by Löwdin's method, and our own script averages over energy, so counts and shares are approximate.", "A shell's centre is the mean energy of the middle 80% of its filled states, over all its element's atoms, and its marks are the means around their 10% and 90% points. Its count includes its share of the bonds, so a formally empty shell has one too.", "Energies are from the Fermi level, and states are counted down to −12 eV, or −17 for Cs 5p, Sc 3d and S 3p. A shell may have gaps between its marks, so its centre is a mean and needn't be a level. Weight in a distant band can pull a mark far out, and the centre too.", "Densities of states are of both spins, and are converged to about 5%, except beside narrow peaks and in dips. Those at the Fermi level are averaged over about 0.1 eV, so beside a steep edge they take in its tail.", "The empty d shell of Cs isn't projected on, though those of Ca, Sr and Ba are. So the other atoms' figures take in part of that weight, and can read up to about a fifth higher than they would beside one of those three.", "The rest of the states lies in shells that aren't named, such as most elements' outer s, or in no orbital, as between the atoms. Most metals' empty p shells aren't projected on, so their neighbours' counts and shares take in part of that weight.", "The d shell of Sc is wide enough to take in part of the neighbours' states, so its weight in the filled states and at the Fermi level can be too high.", "These states are calculated without spin–orbit coupling, which would split Cs 5p.", "The remaining notes are on the crystal's structure and ground state.", "Without a U, r²SCAN+rVV10 can turn an insulating sulfide or selenide with moments into a metal, as r²SCAN did GaV₄S₈ in our tests, though most such metals had no gap in HSE06 either.", "r²SCAN+rVV10 can give a metal moments that are too large, or that the real one lacks, and can choose the wrong order."], "caution": "The crystal's structure or ground state is in some doubt; see the notes after the results.", "values": {"filled_shells": {"Cs 5p": {"electrons_per_atom": 6.0, "centre_eV": -8.43, "lower_mark_eV": -9.0, "upper_mark_eV": -7.8}, "Ni 3d": {"electrons_per_atom": 8.6, "centre_eV": -2.47, "lower_mark_eV": -4.6, "upper_mark_eV": -0.7}, "Sc 3d": {"electrons_per_atom": 1.6, "centre_eV": null, "lower_mark_eV": null, "upper_mark_eV": -1.3}, "S 3p": {"electrons_per_atom": 4.9, "centre_eV": -2.77, "lower_mark_eV": -4.9, "upper_mark_eV": -0.9}}, "states_at_the_fermi_level_per_eV_per_atom": 0.25, "mean_states_per_eV_per_atom_in_ranges_from_the_fermi_level": {"−1.5 to 0 eV": 0.66, "−0.3 to 0 eV": 0.28, "0 to 0.3 eV": 0.21, "0 to 1.5 eV": 0.22}, "shares_at_the_fermi_level_percent": {"Ni 3d": 46, "S 3p": 46, "Sc 3d": 3, "the rest": 4}, "states_at_the_fermi_level_per_eV_per_atom_of_its_element": {"Ni 3d": 0.7, "Sc 3d": 0.049, "S 3p": 0.23}}, "structure": {"cell": {"a": 9.13, "b": 3.765, "c": 9.434, "beta": 113.84}, "sites": [["Cs", "2e", 0.2184, 0.25, 0.2468], ["Ni", "2e", 0.0784, 0.25, 0.5998], ["Sc", "2e", 0.6665, 0.25, 0.1354], ["S", "2e", 0.1341, 0.25, 0.854], ["S", "2e", 0.5182, 0.25, 0.8452], ["S", "2e", 0.815, 0.25, 0.4475]], "relaxed_in": "r²SCAN+rVV10", "starting_structure": "a calculated one from the Alexandria database"}, "ground_state": {"method": "r²SCAN+rVV10", "program": "our DFT code", "energy_above_hull_meV_per_atom": 62, "magnetic_order": "antiferromagnetic", "kind_of_order_is_decided_in_this_method": false}, "notes_on_the_results": {"notes": ["Part of Sc 3d lies far down, among the s bands, which pull its lower mark down to −9.6 eV, and can pull its centre too, which comes out at −2.93 eV, so neither is given as a value.", "Within 1.5 eV of the Fermi level the density of states, per eV and atom and averaged over about 0.1 eV, is highest (1.03) at the lower end of that range. Within 1.5 eV of the Fermi level it is lowest (0.031) at the upper end of that range.", "The remaining notes are on the crystal's structure and ground state.", "The magnetic order is undecided, since the lowest states are too close to rank with confidence."]}, "run_times": {"this_property": ["Our DFT code, r²SCAN+rVV10 single point with density of states (24 atoms, 120 k-points, 595-point k-mesh for the density of states, spin-polarised): 3.1 min on 16 vCPUs (Intel Xeon)."]}}